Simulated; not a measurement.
{"formula": "VW2Se4S2", "space_group": "P3m1", "property": "orbital make-up of the electronic states", "method": {"name": "r²SCAN+rVV10, with Löwdin's projections of the states", "program": "our DFT code", "known_error": "In our tests on 61 crystals, our DFT code and VASP agreed within 0.05 eV on a centre and 1 point on a share nine times in ten, but another choice of orbitals often changes a share by 10 to 60% of itself, and typically moves a centre by 0.1 eV, or by 0.3 for an early metal's d and 0.7 for a metal's p."}, "notes": ["Our DFT code projects the states on free atoms' orbitals, made orthogonal by Löwdin's method, and our own script averages over energy, so counts and shares are approximate.", "A shell's centre is the mean energy of the middle 80% of its filled states, over all its element's atoms, and its marks are the means around their 10% and 90% points. Its count includes its share of the bonds, so a formally empty shell has one too.", "Energies are from the Fermi level, and states are counted down to −17 eV. A shell may have gaps between its marks, so its centre is a mean and needn't be a level. Weight in a distant band can pull a mark far out, and the centre too.", "Densities of states are of both spins, and are converged to about 5%, except beside narrow peaks and in dips. Those at the Fermi level are averaged over about 0.1 eV, so beside a steep edge they take in its tail.", "The rest of the states lies in shells that aren't named, such as most elements' outer s, or in no orbital, as between the atoms. Most metals' empty p shells aren't projected on, so their neighbours' counts and shares take in part of that weight.", "These states are calculated without spin–orbit coupling, which would split Se 4p and W 5d.", "The remaining notes are on the crystal's structure and ground state.", "r²SCAN+rVV10 can give a metal moments that are too large, or that the real one lacks, and can choose the wrong order."], "caution": "The crystal's structure or ground state is in some doubt; see the notes after the results.", "values": {"filled_shells": {"V 3d": {"electrons_per_atom": 3.7, "centre_eV": -2.81, "lower_mark_eV": -6.7, "upper_mark_eV": -1.0}, "W 5d": {"electrons_per_atom": 5.0, "centre_eV": -2.95, "lower_mark_eV": null, "upper_mark_eV": -0.6}, "Se 4p": {"electrons_per_atom": 4.2, "centre_eV": -3.49, "lower_mark_eV": -6.0, "upper_mark_eV": -1.2}, "S 3p": {"electrons_per_atom": 4.5, "centre_eV": -3.43, "lower_mark_eV": -5.4, "upper_mark_eV": -1.5}}, "states_at_the_fermi_level_per_eV_per_atom": 0.11, "mean_states_per_eV_per_atom_in_ranges_from_the_fermi_level": {"−1.5 to 0 eV": 0.54, "−0.3 to 0 eV": 0.16, "0 to 0.3 eV": 0.25, "0 to 1.5 eV": 0.21}, "shares_at_the_fermi_level_percent": {"V 3d": 40, "W 5d": 37, "Se 4p": 13, "S 3p": 6, "the rest": 5}, "states_at_the_fermi_level_per_eV_per_atom_of_its_element": {"V 3d": 0.4, "W 5d": 0.18, "Se 4p": 0.033, "S 3p": 0.028}}, "structure": {"cell": {"a": 3.267, "c": 19.731}, "sites": [["V", "1a", 0, 0, 0], ["W", "1a", 0, 0, 0.3481], ["W", "1b", "1/3", "2/3", 0.6815], ["Se", "1a", 0, 0, 0.5965], ["Se", "1a", 0, 0, 0.7665], ["Se", "1b", "1/3", "2/3", 0.2631], ["Se", "1b", "1/3", "2/3", 0.433], ["S", "1b", "1/3", "2/3", 0.0739], ["S", "1b", "1/3", "2/3", 0.926]], "relaxed_in": "r²SCAN+rVV10", "starting_structure": "a calculated one from the Alexandria database"}, "ground_state": {"method": "r²SCAN+rVV10", "program": "our DFT code", "energy_above_hull_meV_per_atom": 52, "magnetic_order": "ferromagnetic", "kind_of_order_is_decided_in_this_method": false}, "notes_on_the_results": {"notes": ["Part of W 5d lies far down, among the s bands, which pull its lower mark down to −8.0 eV, so that isn't given as a value.", "Within 1.5 eV of the Fermi level the density of states, per eV and atom and averaged over about 0.1 eV, is highest (0.88) at the lower end of that range. Within 1.5 eV of the Fermi level it is lowest (0.099) at +1.40 eV.", "The remaining notes are on the crystal's structure and ground state.", "The magnetic order is undecided, since the lowest states are too close to rank with confidence.", "The ground state's bands, in r²SCAN+rVV10, touch or overlap only slightly, and that functional can close a real gap.", "Spin–orbit coupling takes the ground state's density of states at the Fermi level from 0.11 to 0.14 per eV per atom."]}, "run_times": {"this_property": ["Our DFT code, r²SCAN+rVV10 single point with density of states (9 atoms, 507 k-points, 2,116-point k-mesh for the density of states, spin-polarised): 80 s on 16 vCPUs (AMD EPYC)."]}}